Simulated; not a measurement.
{"formula": "MgV2Ga4", "space_group": "I4/mmm", "property": "magnetic ground state among collinear orders", "method": {"name": "r²SCAN", "program": "dft", "known_error": "On metals of V to Ni other than oxides and halides in our tests, it told rightly whether a magnet has a net moment or is an antiferromagnet in 82 of 96, made strong magnets' net moments 14% too large on average, and gave moments to 13 of 22 that have no magnetic order. Its competing phases and elements may have used any of our builds. Put on one zero, their energies agreed within 0.13 meV per atom in nine of ten, but about one magnetic run in fifty ended in another state."}, "notes": ["The moments are spins alone, and a site's is that within a sphere whose radius is about 0.4 of its atom's shortest bond.", "Plain r²SCAN's moments in the antiferromagnetic metals that we tested were about right where the measured ones are large, but 1 to 2 μB too high where those are about 2 μB or less. Plain r²SCAN also gives moments, small or large, to many metals that have no magnetic order."], "caution": "Some of these results are doubtful; see the notes after them.", "values": {"magnetic_order": "antiferromagnetic", "kind_of_order_is_decided_in_this_method": true, "net_moment_μB_per_formula_unit": 0.0, "site_moments_μB": {"V": [1.85, -1.85]}, "list_of_orders": [{"order": "the ground state's order (spins opposed in all of the V–V pairs at 2.65 Å and none at 4.58 Å)", "energy_meV_per_magnetic_atom": -242}, {"order": "spins opposed in all of the V–V pairs at 2.65 Å and all at 4.58 Å (1.2 μB on V)", "energy_meV_per_magnetic_atom": -54}, {"order": "spins opposed in half of the V–V pairs at 2.65 Å and half at 4.58 Å (1.2 μB on V)", "energy_meV_per_magnetic_atom": -30}, {"order": "spins opposed in none of the V–V pairs at 2.65 Å and all at 4.58 Å (0.8 μB on V)", "energy_meV_per_magnetic_atom": -28}, {"order": "parallel spins (0.4 μB on V)", "energy_meV_per_magnetic_atom": 0}]}, "structure": {"cell": {"a": 6.473, "c": 5.301}, "sites": [["Mg", "2a", 0, 0, 0], ["V", "4d", 0, 0.5, 0.25], ["Ga", "8h", 0.2972, 0.2972, 0]], "relaxed_in": "r²SCAN", "starting_structure": "a calculated one, made by putting other elements into a structure from the Materials Project or the Crystallography Open Database and relaxing it with the learned potential PET-OMat"}, "ground_state": {"method": "r²SCAN", "program": "dft", "energy_above_hull_meV_per_atom": 0}, "notes_on_the_results": {"notes": ["By their coarse meshes of k-points, the list's energies can be several meV off.", "Spins are opposed in all of the V–V pairs at 2.65 Å. The spins form alternating (001) layers, 2.7 Å apart.", "This is the lowest state found from 16 collinear starts. The list's distances and energies, per V, are from rougher runs with fewer k-points, on one structure close to the final one. With the two compared states relaxed and with the full k-points, this state lies 218 meV per V below parallel spins. The list leaves out further states, from −27 up."]}}